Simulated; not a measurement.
{"formula": "Sr3ZrV2O9", "space_group": "C2", "property": "lattice thermal conductivity", "of": {"temperature_K": 300}, "method": {"name": "harmonic phonons by finite displacements in r²SCAN+U", "program": "Our DFT code for the forces and phonopy 4.13 for the interpolation, with our own scripts for the force constants and sums", "known_error": "In our tests of r²SCAN, 11 of 136 crystals with a measured structure had an imaginary mode, and in 7 crystals whose lowest mode was at 20i to 73i cm⁻¹, VASP's lay within 9 cm⁻¹ of it."}, "notes": ["Wavevectors q are in the reciprocal axes of the conventional cell.", "The remaining notes are on the crystal's structure and ground state.", "r²SCAN+U can choose the wrong magnetic order, or give one to a crystal that really has none.", "A U can give moments to a compound with one d electron that really has none, as it does the metal SrVO₃, and VO₂, whose ions really pair.", "With a U, an order of the d orbitals can distort a crystal far more than it really does."], "caution": "Some of these results are doubtful; see the notes after them.", "values": {"conductivity_W_per_m_K": null}, "structure": {"cell": {"a": 9.733, "b": 5.561, "c": 6.856, "beta": 90.95}, "sites": [["Sr", "2a", 0, 0, 0], ["Sr", "4c", 0.1658, 0.4996, 0.327], ["Zr", "2b", 0, 0.9988, 0.5], ["V", "4c", 0.1665, 0.4971, 0.8409], ["O", "2a", 0, 0.5125, 0], ["O", "4c", 0.0868, 0.2521, 0.6805], ["O", "4c", 0.0898, 0.7326, 0.6737], ["O", "4c", 0.1701, 0.9962, 0.3249], ["O", "4c", 0.2499, 0.2827, 0.0049]], "relaxed_in": "r²SCAN+U (U = 1 eV on V)", "starting_structure": "a calculated one from the Alexandria database"}, "ground_state": {"method": "r²SCAN+U", "program": "our DFT code", "energy_above_hull_meV_per_atom": 20, "magnetic_order": "antiferromagnetic"}, "notes_on_the_results": {"notes": ["No conductivity was calculated, since the Boltzmann equation needs every phonon to be real.", "There are imaginary modes at 3 of the 6 wavevectors that were calculated. The lowest calculated mode is 91i cm⁻¹ at q = (0, 0, 1/2). It has 98% of its kinetic energy on O. O moves furthest. So the crystal would distort at 0 K, unless zero-point motion prevents it. Heat can make such a structure stable, which harmonic phonons can't show.", "Its d or f orbitals are ordered, and how its modes split depends on which of their states the search found.", "The remaining notes are on the crystal's structure and ground state.", "The crystal's relaxation began in space group P-3m1 with 15 atoms in the primitive cell, and didn't keep that symmetry."]}, "run_times": {"this_property": ["Our DFT code, r²SCAN+U single point, 215 runs (spin-polarised): from 62 s (30 atoms, 144 k-points) to 6.2 min (60 atoms, 72 k-points) on 16 vCPUs (AMD EPYC), summing to 12 h.", "Our DFT code, PBEsol+U single point, 2 runs (30 atoms, 24 k-points, spin-polarised): 38 to 39 s each on 4 vCPUs (AMD EPYC).", "Our DFT code, PBEsol+U single point, 2 runs (30 atoms, spin-polarised): 44 s (128 k-points) and 49 s (120 k-points) on 16 vCPUs (AMD EPYC).", "Our DFT code, PBEsol+U search for the lowest filling of the orbitals (30 atoms, 8 k-points, spin-polarised, light settings): 1.9 min on 4 vCPUs (AMD EPYC).", "Our DFT code, PBEsol+U relaxation (30 atoms, 48 k-points, spin-polarised, 7 steps): 45 s on 16 vCPUs (AMD EPYC).", "Our DFT code, PBEsol+U single point with band energies, 3 runs (30 atoms, 120 k-points, spin-polarised): from 56 s (bands at 32 k-points) to 1.8 min (bands at 120 k-points) on 16 vCPUs (AMD EPYC), summing to 3.8 min.", "Our DFT code, PBEsol+U DFPT permittivity and Born charges with their ground state (30 atoms, 120 k-points, further k-points of its own for the field's response, spin-polarised): 6.3 min on 16 vCPUs (AMD EPYC).", "phonopy, phonon spectrum and thermal properties from given force constants (15 atoms): 7 s on 4 vCPUs (AMD EPYC).", "phonopy, phonon density of states from given force constants (15 atoms): 4 s on 4 vCPUs (AMD EPYC).", "Together these used 190 vCPU-hours."]}}